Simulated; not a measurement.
{"formula": "CoRhGaAl", "space_group": "F-43m", "property": "plasma frequency and Fermi velocity", "method": {"name": "r²SCAN", "program": "The DFT code and BoltzTraP2 26.3.1", "known_error": "In our tests on 28 metals, its plasma frequencies missed the measured ones by 13% in the median and were mostly too high, most of all in the magnets Fe and FeSn, at 1.7 and 2.6 times the measured."}, "notes": ["BoltzTraP2 interpolated the bands from 189 irreducible k-points. The sums over the Fermi surface are at 300 K, without spin–orbit coupling, averaged over magnetic domains. The plasma frequency is Drude's, unscreened. All electrons are taken to have one mean free path λ, which isn't calculated. Correlations that make electrons heavier are left out.", "These are the figures of the magnetic order that is given, and can change much with that order.", "The remaining notes are on the crystal's structure and ground state.", "r²SCAN puts the magnetic metals Cr, Fe and Co too low in energy beside many of their compounds, so one that has been made can seem unstable, most of all where that element is among its competing phases.", "r²SCAN can give a metal moments that are too large, or that the real one lacks, and can choose the wrong order."], "structure": {"cell": {"a": 5.867}, "sites": [["Co", "4a", 0, 0, 0], ["Rh", "4b", 0.5, 0.5, 0.5], ["Ga", "4c", 0.25, 0.25, 0.25], ["Al", "4d", 0.75, 0.75, 0.75]], "relaxed_in": "r²SCAN", "starting_structure": "a calculated one from the Alexandria database"}, "values": {"plasma_frequency_eV": 4.69, "rms_fermi_velocity_1e5_m_per_s": 6.55, "resistivity_times_mean_free_path_1e-16_ohm_m2": 15.5}, "ground_state": {"method": "r²SCAN", "program": "dft", "energy_above_hull_meV_per_atom": 39, "magnetic_order": "antiferromagnetic"}, "notes_on_the_results": {"notes": ["On their own k-mesh, these sums have 0.25 states per eV and atom at the Fermi level."]}, "run_times": {"this_property": ["r²SCAN single point with band energies, 3 runs (8 atoms, 864 k-points, spin-polarised): from 13 s (bands at 84 k-points) to 27 s (bands at 320 k-points) on 16 vCPUs (AMD EPYC), summing to 61 s.", "BoltzTraP2, band interpolation and Boltzmann transport, 2 runs (8 atoms, 10 bands): 15 s (189 irreducible k-points) and 16 s (84 irreducible k-points) on 4 vCPUs (Intel Xeon).", "Together these used 18 vCPU-minutes."]}}